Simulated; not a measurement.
{"formula": "Y6ScMg5", "space_group": "Immm", "property": "electric field gradients and quadrupole couplings", "method": {"name": "r²SCAN", "program": "dft", "known_error": "These runs use the DFT code's usual PAW data, as the ground state did."}, "notes": ["The gradients are for atoms at rest. Vzz is the tensor's principal value of largest size. A coupling is the size of eQVzz/h, for the isotope's tabulated quadrupole moment Q (Stone, IAEA, INDC(NDS)-0833, 2021). A site's number counts its element's sites in the structure's order.", "The gradients are those of the magnetic state, whose order, uneven filling of the orbitals or slight distortion can give a site a gradient or an asymmetry that the structure's symmetry forbids. Where it makes a site's atoms differ, the largest is given. An NQR line leaves out the hyperfine field of that order, which would split it."], "caution": "The crystal's structure or ground state is in some doubt; see the notes after the results.", "values": {"sites": {"Y1": {"Vzz_1e21_V_per_m2": 1.57, "asymmetry": 0.01}, "Y2": {"Vzz_1e21_V_per_m2": -0.17, "asymmetry": 0.42}, "Sc": {"Vzz_1e21_V_per_m2": -0.84, "asymmetry": 0.03, "Vzz_axis": "along c", "isotope": "45Sc", "quadrupole_coupling_size_MHz": 4.46, "highest_NQR_line_MHz": 0.956}, "Mg1": {"Vzz_1e21_V_per_m2": -0.43, "asymmetry": 0.07, "isotope": "25Mg", "quadrupole_coupling_size_MHz": 2.07, "highest_NQR_line_MHz": 0.621}, "Mg2": {"Vzz_1e21_V_per_m2": 0.24, "asymmetry": 0.7, "isotope": "25Mg", "quadrupole_coupling_size_MHz": 1.13, "highest_NQR_line_MHz": 0.315}, "Mg3": {"Vzz_1e21_V_per_m2": -0.08, "asymmetry": 0.42, "isotope": "25Mg", "quadrupole_coupling_size_MHz": 0.37, "highest_NQR_line_MHz": 0.108}}}, "structure": {"cell": {"a": 5.395, "b": 7.67, "c": 16.261}, "sites": [["Y", "4g", 0, 0.2523, 0], ["Y", "8l", 0, 0.2494, 0.3325], ["Sc", "2b", 0, 0.5, 0.5], ["Mg", "2c", 0.5, 0.5, 0], ["Mg", "4i", 0, 0, 0.1622], ["Mg", "4j", 0.5, 0, 0.3336]], "relaxed_in": "r²SCAN", "starting_structure": "a calculated one from the Alexandria database"}, "ground_state": {"method": "r²SCAN", "program": "dft", "energy_above_hull_meV_per_atom": 32, "magnetic_order": "ferromagnetic"}, "notes_on_the_results": {"notes": ["At Y1, Y2, Mg1, Mg2 and Mg3, a coarser mesh of k-points may change the gradient by up to a quarter, or by 0.04 × 10²¹ V/m² where it is small.", "The remaining notes are on the crystal's structure and ground state.", "DFT often gives a metal weak moments that the real one lacks, so this one's may not be real."]}, "run_times": {"this_property": ["r²SCAN single point with electric field gradients (12 atoms, 560 k-points, spin-polarised): 1.9 min on 16 vCPUs (Intel Xeon).", "r²SCAN single point with electric field gradients on a coarser k-mesh as a check (12 atoms, 243 k-points, spin-polarised): 8.9 min on 4 vCPUs (Intel Xeon).", "Together these used 66 vCPU-minutes."]}}